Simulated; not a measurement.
{"formula": "Hf2WB6", "space_group": "P6/mmm", "property": "orbital make-up of the electronic states", "method": {"name": "r²SCAN, with Löwdin's projections of the states", "program": "our DFT code", "known_error": "In our tests on 61 crystals, our DFT code and VASP agreed within 0.05 eV on a centre and 1 point on a share nine times in ten, but another choice of orbitals often changes a share by 10 to 60% of itself, and typically moves a centre by 0.1 eV, or by 0.3 for an early metal's d and 0.7 for a metal's p."}, "notes": ["Our DFT code projects the states on free atoms' orbitals, made orthogonal by Löwdin's method, and our own script averages over energy, so counts and shares are approximate.", "A shell's centre is the mean energy of the middle 80% of its filled states, over all its element's atoms, and its marks are the means around their 10% and 90% points. Its count includes its share of the bonds, so a formally empty shell has one too.", "Energies are from the Fermi level, and states are counted down to −17 eV. A shell may have gaps between its marks, so its centre is a mean and needn't be a level. Weight in a distant band can pull a mark far out, and the centre too.", "Densities of states are of both spins, and are converged to about 5%, except beside narrow peaks and in dips. Those at the Fermi level are averaged over about 0.1 eV, so beside a steep edge they take in its tail.", "The rest of the states lies in shells that aren't named, such as most elements' outer s, or in no orbital, as between the atoms. Most metals' empty p shells aren't projected on, so their neighbours' counts and shares take in part of that weight.", "These states are calculated without spin–orbit coupling, which would split Hf 5d and W 5d.", "The remaining notes are on the crystal's structure and ground state.", "The magnetic orders were compared without spin–orbit coupling, which is strong on W, and can change which is lowest."], "caution": "The crystal's structure or ground state is in some doubt; see the notes after the results.", "structure": {"cell": {"a": 5.345, "c": 3.443}, "sites": [["Hf", "2c", "1/3", "2/3", 0], ["W", "1a", 0, 0, 0], ["B", "6k", 0.3298, 0, 0.5]], "relaxed_in": "r²SCAN", "starting_structure": "a calculated one from the Alexandria database"}, "values": {"filled_shells": {"Hf 5d": {"electrons_per_atom": 3.1, "centre_eV": -4.86, "lower_mark_eV": -10.7, "upper_mark_eV": -1.2}, "W 5d": {"electrons_per_atom": 4.8, "centre_eV": -4.15, "lower_mark_eV": -9.1, "upper_mark_eV": -0.5}, "B 2p": {"electrons_per_atom": 2.5, "centre_eV": -6.11, "lower_mark_eV": -10.9, "upper_mark_eV": -3.1}}, "states_at_the_fermi_level_per_eV_per_atom": 0.26, "mean_states_per_eV_per_atom_in_ranges_from_the_fermi_level": {"−1.5 to 0 eV": 0.17, "−0.3 to 0 eV": 0.27, "0 to 0.3 eV": 0.28, "0 to 1.5 eV": 0.29}, "shares_at_the_fermi_level_percent": {"W 5d": 41, "Hf 5d": 32, "B 2p": 24, "the rest": 3}, "states_at_the_fermi_level_per_eV_per_atom_of_its_element": {"Hf 5d": 0.37, "W 5d": 0.94, "B 2p": 0.093}}, "ground_state": {"method": "r²SCAN", "program": "our DFT code", "energy_above_hull_meV_per_atom": 106, "magnetic_order": "ferromagnetic", "kind_of_order_is_decided_in_this_method": false}, "notes_on_the_results": {"notes": ["Within 1.5 eV of the Fermi level the density of states, per eV and atom and averaged over about 0.1 eV, is highest (0.35) at the upper end of that range. Within 1.5 eV of the Fermi level it is lowest (0.053) at −1.40 eV.", "The remaining notes are on the crystal's structure and ground state.", "The magnetic order is undecided, since the lowest states are too close to rank with confidence. DFT often gives a metal weak moments that the real one lacks, so this one's may not be real."]}, "run_times": {"this_property": ["Our DFT code, r²SCAN single point with density of states (9 atoms, 640 k-points, 3,724-point k-mesh for the density of states, spin-polarised): 20 s on 16 vCPUs (AMD EPYC)."]}}